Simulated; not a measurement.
{"material": "amorphous SiO₂/largely crystalline HfO₂ with an oxide layer of 75% Zr and 25% Pr", "family": "dipole layers between amorphous silica and largely crystalline hafnia", "design": {"dopant": "Pr", "codopant": "Zr", "share": 75}, "added_cations_1e14_per_cm2": {"Pr": 1.81, "Zr": 5.44}, "method": "Learned potentials made this structure. NEP89 quenched the two films, and PET-MAD relaxed them, and then, with every mass set to 25 u, melted the middle of the stack at 5000 K, held it at 3200 K for 4.5 ps, cooled it to 1400 K in 9 ps and then to 100 K, and relaxed it. r²SCAN in our DFT code at 500 eV (PAW, Γ point, dipole correction) then relaxed it for up to 12 steps, towards 0.12 eV/Å. Atoms tagged 0 stayed where the potentials put them, and those tagged 2 moved as one body. The undoped stacks' and crystalline oxides' values were calculated beforehand in our DFT code, with the same PAW files. A threshold shift is the vacuum step of a blank, which is the same stack with a layer of HfO₂, less this stack's. The learned potential is poor for open 4f shells, so it melted La in place of Pr, and only the DFT relaxation tells the two apart. There Pr is trivalent, with its 4f electrons held in the core, so their levels are left out of the gap.", "check_against_measurements": "This method missed its check: for six elements, differences between mean shifts were 0.32 V off, where 0.25 was allowed and predicting no change gives 0.44. That supports a large change's direction, and not its size. The other quantities are unchecked. No measured shift was compared for Pr. No measured shift was compared for Zr.", "limits": "There is no silicon channel, gate metal or fixed charge, and the layer was put at the interface by hand. The potentials have no explicit long-range electrostatics. PET-MAD's energies favour large dipoles more than r²SCAN's do, so it probably exaggerates differences between layers. The slab's free faces can set its gap. The melt's height is fixed by an assumed volume for each oxide, which the added thickness mostly repeats.", "note": "This is one small glass. Its step scatters from glass to glass by 0.6 to 1.2 V, depending on the layer, so only the mean of many is a prediction. A state's shares are as our DFT code divides it among the atoms, and another division would give other shares.", "caution": "Some of these results are doubtful; see the notes after them.", "zero_of_the_shifts": "The blank only adds HfO₂ to HfO₂, which should shift nothing, yet its vacuum step lies 0.26 ± 0.05 V from that of the stack with no layer, for an unknown cause. So the zero of these shifts is unsure by about that much, and those from the blank were mostly more negative than the measured ones.", "threshold_shift_of_all_cells_V": {"mean": -0.261, "standard_error": 0.068, "cells": 128, "mean_from_the_stack_with_no_layer": 0.004}, "r2SCAN": {"vacuum_step_hafnia_less_silica_eV": -1.427, "slab_gap_eV": 4.556, "highest_filled_state_shares": {"Si": 0.0, "O": 0.96, "Hf": 0.04, "Zr": 0.0, "Pr": 0.0}, "lowest_empty_state_shares": {"Si": 0.0, "O": 0.4, "Hf": 0.56, "Zr": 0.04, "Pr": 0.0}, "threshold_shift_V": -0.116, "largest_force_left_eV_per_angstrom": 0.329, "dopants": {"Pr": {"effective_coordination_number": 4.92, "oxygen_bond_angstrom": 2.359, "share_of_its_oxygens_on_Si": 0.82, "share_of_its_oxygens_on_Hf": 0.27}, "Zr": {"effective_coordination_number": 5.44, "oxygen_bond_angstrom": 2.079, "share_of_its_oxygens_on_Si": 0.25, "share_of_its_oxygens_on_Hf": 0.68}}, "Si_O_Si_bridges": 43, "oxygens_on_one_Si": 10, "O_O_bonds": 0}, "structure_from_the_learned_potentials": {"cell_angstrom": [10.5, 10.5, 29.0], "elements": "Si O Si Si Si O O O O Si O O Si O O O O O Si O O Si O O Si Si O Si O Si O O O O Si O O Si O Si O O O Si Si O Si Si Si O Si O O O Si O O O O O O O O Si O O O O O Si O O Hf O Hf O O O O O O Hf O O O Hf Hf O Hf O O Hf Hf Hf O O Hf O Hf O O Hf Hf Hf O Hf O O O Hf O O Hf Hf Hf O O O O O O Hf O O Hf O O O O O O O O O O Hf O O Hf Hf O O O O O O O O O Zr O O O O Pr Zr O Zr Zr O O Zr Zr Pr O O O", "tags": "00001001110001000001110011011001110110111000011011000011100110111100100022121212221221212222211121112112212222112212212112211122222111111211111111111111111111111111111", "positions_angstrom": [[8.664, 9.329, 6.245], [10.185, 8.838, 6.184], [7.684, 6.596, 6.098], [7.259, 2.282, 8.524], [8.083, 8.574, 11.6], [2.057, 10.131, 6.166], [5.978, 1.662, 7.73], [2.934, 4.974, 16.401], [3.782, 7.239, 12.078], [2.777, 2.364, 9.122], [9.453, 3.037, 5.251], [3.985, 9.291, 7.641], [4.941, 5.082, 6.271], [9.915, 9.895, 9.629], [10.035, 4.465, 7.5], [1.264, 8.725, 8.23], [8.048, 9.364, 7.765], [1.68, 3.224, 8.297], [7.469, 8.053, 8.565], [5.835, 10.26, 18.209], [3.547, 7.368, 9.474], [1.378, 0.962, 11.53], [6.226, 5.941, 5.755], [8.746, 0.332, 5.635], [5.227, 4.376, 9.212], [3.754, 6.368, 10.725], [8.416, 2.32, 7.409], [9.116, 0.536, 10.47], [4.154, 3.172, 9.376], [5.539, 1.998, 6.184], [4.389, 0.881, 5.914], [0.416, 5.727, 12.405], [0.734, 7.54, 10.43], [8.002, 1.478, 9.738], [3.386, 0.126, 6.956], [2.289, 1.963, 10.622], [0.21, 5.001, 9.827], [2.026, 5.938, 6.119], [8.071, 10.238, 11.452], [3.246, 8.045, 13.388], [6.705, 3.68, 9.164], [6.88, 1.986, 5.262], [7.811, 8.13, 5.497], [4.512, 8.522, 8.943], [0.859, 4.606, 8.414], [10.278, 1.315, 11.304], [2.06, 1.933, 14.593], [1.22, 8.806, 6.608], [0.88, 5.982, 10.926], [5.047, 5.408, 10.464], [9.922, 4.499, 5.871], [8.8, 5.603, 5.476], [1.813, 5.718, 7.72], [5.887, 7.891, 8.424], [0.005, 8.407, 13.632], [1.89, 1.115, 15.979], [6.666, 8.39, 12.34], [4.932, 5.23, 7.875], [3.539, 5.602, 5.653], [1.644, 9.976, 10.831], [1.844, 1.14, 13.087], [0.9, 5.006, 5.355], [4.846, 9.589, 10.147], [0.802, 9.01, 9.766], [7.994, 7.963, 10.096], [9.462, 8.214, 12.364], [4.967, 3.49, 5.96], [1.839, 7.519, 5.866], [10.041, 9.738, 14.387], [8.409, 1.913, 5.838], [7.998, 6.759, 7.713], [3.024, 1.074, 8.199], [6.04, 5.034, 22.223], [7.152, 3.284, 21.932], [4.401, 10.239, 19.661], [9.873, 10.281, 21.735], [5.862, 3.293, 18.328], [7.482, 1.534, 23.746], [0.698, 3.228, 17.98], [4.674, 1.531, 23.698], [9.872, 3.276, 21.731], [3.376, 10.281, 23.321], [8.477, 3.388, 17.905], [1.904, 10.28, 21.929], [7.153, 10.286, 21.933], [1.799, 8.589, 18.624], [0.788, 1.531, 22.212], [8.481, 1.559, 19.749], [0.79, 8.531, 22.214], [2.232, 8.532, 23.744], [2.231, 1.534, 23.738], [8.628, 3.281, 23.319], [0.79, 5.03, 22.213], [9.765, 3.25, 19.6], [9.46, 1.58, 15.819], [8.527, 4.493, 15.289], [6.041, 8.535, 22.221], [3.104, 7.04, 17.952], [9.594, 6.763, 19.594], [8.317, 6.465, 17.737], [4.624, 10.284, 21.738], [4.383, 6.773, 19.7], [1.656, 5.217, 17.994], [8.627, 10.283, 23.321], [7.484, 5.032, 23.749], [9.847, 3.414, 16.216], [9.926, 1.532, 23.691], [4.674, 5.032, 23.697], [1.902, 6.781, 21.931], [6.038, 1.534, 22.222], [3.08, 10.095, 18.082], [3.525, 2.635, 17.678], [3.376, 6.78, 23.323], [3.374, 3.281, 23.322], [9.603, 10.323, 19.539], [9.871, 6.78, 21.731], [4.674, 8.531, 23.694], [3.182, 8.484, 20.077], [2.231, 5.031, 23.743], [8.29, 10.432, 17.748], [5.738, 1.483, 20.065], [8.63, 6.781, 23.322], [7.484, 8.537, 23.748], [0.488, 1.521, 19.978], [4.298, 3.162, 19.636], [3.249, 4.92, 19.401], [4.623, 6.781, 21.738], [9.926, 5.029, 23.688], [4.623, 3.281, 21.739], [1.903, 3.283, 21.926], [9.926, 8.526, 23.69], [5.739, 5.082, 20.129], [0.422, 8.575, 20.148], [5.728, 8.47, 20.021], [3.172, 1.474, 19.834], [6.933, 8.578, 18.017], [0.503, 5.02, 19.949], [7.152, 6.785, 21.938], [6.979, 1.498, 18.306], [7.019, 4.976, 18.471], [0.522, 10.164, 18.112], [8.447, 8.497, 19.448], [8.458, 5.034, 19.886], [5.769, 6.693, 18.177], [7.01, 10.322, 14.213], [6.348, 1.755, 16.343], [5.68, 4.868, 16.297], [1.638, 8.376, 13.292], [3.457, 6.98, 14.611], [4.842, 3.016, 16.206], [10.309, 7.171, 14.66], [0.573, 6.966, 18.213], [7.879, 8.523, 16.113], [4.316, 9.253, 13.578], [5.521, 10.459, 11.994], [8.545, 10.453, 15.525], [5.302, 8.276, 16.276], [6.288, 8.453, 14.547], [8.703, 6.408, 15.662], [2.446, 5.451, 10.808], [0.278, 5.266, 16.382], [4.414, 6.43, 16.418], [1.91, 1.321, 18.045], [1.517, 5.368, 14.356], [3.595, 2.564, 14.588], [0.937, 3.138, 14.681], [7.16, 6.713, 14.458]]}, "structure_after_r2SCAN": {"cell_angstrom": [10.5, 10.5, 29.0], "elements": "Si O Si Si Si O O O O Si O O Si O O O O O Si O O Si O O Si Si O Si O Si O O O O Si O O Si O Si O O O Si Si O Si Si Si O Si O O O Si O O O O O O O O Si O O O O O Si O O Hf O Hf O O O O O O Hf O O O Hf Hf O Hf O O Hf Hf Hf O O Hf O Hf O O Hf Hf Hf O Hf O O O Hf O O Hf Hf Hf O O O O O O Hf O O Hf O O O O O O O O O O Hf O O Hf Hf O O O O O O O O O Zr O O O O Pr Zr O Zr Zr O O Zr Zr Pr O O O", "tags": "00001001110001000001110011011001110110111000011011000011100110111100100022121212221221212222211121112112212222112212212112211122222111111211111111111111111111111111111", "positions_angstrom": [[8.664, 9.329, 6.245], [10.185, 8.838, 6.184], [7.684, 6.596, 6.098], [7.259, 2.282, 8.524], [8.017, 8.461, 11.611], [2.057, 10.131, 6.166], [5.978, 1.662, 7.73], [2.36, 4.626, 16.381], [3.706, 7.084, 12.03], [2.755, 2.351, 9.132], [9.453, 3.037, 5.251], [3.985, 9.291, 7.641], [4.941, 5.082, 6.271], [9.812, 9.77, 9.63], [10.035, 4.465, 7.5], [1.264, 8.725, 8.23], [8.048, 9.364, 7.765], [1.68, 3.224, 8.297], [7.469, 8.053, 8.565], [4.947, 9.82, 18.046], [3.546, 7.349, 9.432], [1.244, 0.868, 11.409], [6.226, 5.941, 5.755], [8.746, 0.332, 5.635], [5.216, 4.348, 9.201], [3.715, 6.297, 10.64], [8.416, 2.32, 7.409], [9.002, 0.427, 10.436], [4.136, 3.152, 9.388], [5.539, 1.998, 6.184], [4.389, 0.881, 5.914], [0.446, 5.638, 12.347], [0.68, 7.467, 10.394], [7.913, 1.38, 9.707], [3.386, 0.126, 6.956], [2.201, 1.922, 10.611], [0.136, 4.948, 9.804], [2.026, 5.938, 6.119], [7.998, 10.136, 11.476], [3.054, 7.758, 13.351], [6.704, 3.668, 9.169], [6.88, 1.986, 5.262], [7.811, 8.13, 5.497], [4.512, 8.522, 8.943], [0.859, 4.606, 8.414], [10.171, 1.269, 11.172], [1.349, 1.62, 14.479], [1.22, 8.806, 6.608], [0.864, 5.915, 10.866], [5.039, 5.371, 10.45], [9.922, 4.499, 5.871], [8.8, 5.603, 5.476], [1.813, 5.718, 7.72], [5.887, 7.891, 8.424], [-0.091, 8.05, 13.654], [1.273, 0.809, 15.859], [6.58, 8.258, 12.316], [4.932, 5.23, 7.875], [3.539, 5.602, 5.653], [1.583, 9.917, 10.729], [1.52, 0.87, 13.002], [0.9, 5.006, 5.355], [4.808, 9.557, 10.168], [0.727, 8.93, 9.735], [7.956, 7.899, 10.096], [9.353, 8.033, 12.383], [4.967, 3.49, 5.96], [1.839, 7.519, 5.866], [10.039, 9.35, 14.525], [8.409, 1.913, 5.838], [7.998, 6.759, 7.713], [3.024, 1.074, 8.199], [5.196, 4.537, 22.077], [6.308, 2.787, 21.786], [3.548, 9.8, 19.52], [9.029, 9.784, 21.589], [4.957, 2.877, 18.187], [6.639, 1.038, 23.6], [-0.185, 2.805, 17.877], [3.83, 1.034, 23.552], [9.028, 2.78, 21.585], [2.532, 9.784, 23.176], [7.565, 2.879, 17.762], [1.06, 9.783, 21.784], [6.31, 9.789, 21.787], [1.006, 8.091, 18.462], [-0.056, 1.034, 22.066], [7.637, 1.07, 19.616], [-0.054, 8.034, 22.068], [1.388, 8.035, 23.598], [1.387, 1.037, 23.592], [7.784, 2.784, 23.174], [-0.054, 4.533, 22.067], [8.856, 2.742, 19.445], [8.824, 1.066, 16.25], [7.843, 4.119, 15.203], [5.197, 8.038, 22.075], [2.478, 6.732, 17.788], [8.831, 6.207, 19.433], [7.749, 5.765, 17.644], [3.78, 9.787, 21.592], [3.616, 6.338, 19.562], [0.929, 4.633, 17.916], [7.783, 9.786, 23.175], [6.641, 4.535, 23.603], [9.124, 2.95, 16.016], [9.082, 1.035, 23.545], [3.83, 4.536, 23.551], [1.058, 6.284, 21.785], [5.194, 1.037, 22.076], [2.183, 9.68, 17.964], [2.501, 2.395, 17.664], [2.533, 6.283, 23.177], [2.53, 2.784, 23.176], [8.76, 9.802, 19.396], [9.027, 6.283, 21.585], [3.83, 8.034, 23.548], [2.369, 8.034, 19.945], [1.387, 4.534, 23.597], [7.395, 9.915, 17.748], [4.901, 1.041, 19.897], [7.786, 6.284, 23.176], [6.64, 8.04, 23.602], [-0.332, 0.96, 19.747], [3.465, 2.734, 19.536], [2.442, 4.557, 19.346], [3.779, 6.285, 21.592], [9.082, 4.532, 23.542], [3.779, 2.784, 21.593], [1.059, 2.786, 21.78], [9.082, 8.03, 23.544], [4.925, 4.593, 19.996], [-0.367, 8.095, 19.975], [4.939, 8.047, 19.871], [2.334, 1.017, 19.705], [6.123, 8.182, 17.946], [-0.299, 4.512, 19.829], [6.308, 6.288, 21.792], [6.116, 1.064, 18.092], [6.265, 4.486, 18.326], [-0.422, 9.571, 17.792], [7.674, 7.934, 19.329], [7.645, 4.487, 19.818], [5.089, 6.245, 18.109], [7.075, 9.847, 14.456], [5.274, 1.384, 16.216], [5.024, 4.499, 16.174], [1.492, 8.192, 13.204], [3.043, 6.568, 14.476], [3.927, 2.78, 16.189], [10.14, 6.779, 14.638], [-0.116, 6.397, 18.068], [7.586, 7.911, 16.24], [4.185, 8.909, 13.651], [5.446, 10.233, 12.131], [8.584, 9.728, 15.822], [5.003, 7.802, 16.145], [6.177, 8.069, 14.502], [8.413, 5.981, 15.625], [2.408, 5.372, 10.621], [-0.311, 4.715, 16.177], [3.834, 6.111, 16.327], [1.055, 0.889, 17.958], [1.137, 4.805, 14.303], [2.663, 2.623, 14.516], [0.039, 2.63, 14.444], [7.138, 6.433, 14.179]]}, "notes_on_the_results": {"known_limit": "Where our DFT code holds a lanthanide's 4f shell in the core, it uses pslibrary's PAW files with an added f projector. That projector was set by agreement with VASP, so a repeat in VASP isn't wholly independent. "}, "run_times": ["melt and quench of 2 cells with the learned potential PET-MAD, 64 runs (167 atoms): 2,138 to 7,939 s each on 4 vCPUs (AMD EPYC, Intel Xeon).", "r²SCAN relaxation in our DFT code, 128 runs (167 atoms): 136 to 1,283 s each on 16 vCPUs (AMD EPYC, Intel Xeon).", "HSE06 single point in our DFT code, 4 runs (167 atoms): 531 to 1,352 s each on 16 vCPUs (AMD EPYC, Intel Xeon)."]}